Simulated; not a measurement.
{"material": "TiN(001) on InTaO₄(−111) (wolframite structure)", "family": "metal films on oxides and halides", "design": {"metal": "TiN(001)", "substrate": "InTaO4(-111)"}, "interface": "TiN(001) on InTaO₄(−111) (wolframite structure)", "metal_structure": "rock salt", "model": "A clean film on a clean face, at 0 K. It is strained to a common cell with at least six of its atoms to a layer, and never to a smaller one or a multiple of that, even where the two lattices match, so it usually meets the face at many different sites. The work of adhesion is the work to part them, or twice the metal's surface energy if that is less. The contact angle follows from it by the Young–Dupré equation.", "method": "r²SCAN+rVV10 with PAW at 450 eV, in the DFT code. The learned potential PET-MAD searched for the face's reconstruction and the film's placing, and DFT relaxed the lowest that it found, with the ceramic's lower half held and the film's outer layers rigid. There is no dipole correction. Each material's crystal and surface energy, and an insulator's band edges, were calculated once beforehand, and aren't among this design's timed runs.", "check_against_measurements": {"summary": "The work of adhesion was compared with published wetting, mostly read at second hand (Harding 1970, Ogino 1973, Li 1992, Gladkikh 2015, and others). Nearly all is of liquid drops, whose works were divided by 0.78, the median ratio of the liquids' measured tensions to the calculated surface energies. On 46 pairs, changes were 0.73 J/m² off, against 0.84 for predicting none, but changes of substrate alone were no better than predicting none, and Fe, Co and Ni on silica came out about 1 J/m² too low. So the least change is supported only for a change of metal. A single contact angle, fitted to all pairs, does better, at 0.60. Pairs that reacted in the laboratory were left out, though some are allowed here, such as Ti on MgO. The angle was not scored, and the height and the barrier are unchecked. Three pairs that were found later, on Y₂O₃ and BaTiO₃, were missed by 0.4 to 0.6 J/m², and leave those figures nearly as they are. Only 16 of the listed crystals were compared, so the rest are unchecked, as are films of Sb, Bi and compounds.", "properties": {"work of adhesion": {"bar": "missed, with an error in a change of 0.73 J/m² where at most 0.45 was allowed, and 73% of signs right where 80% were needed", "least_change_taken_as_resolved": "0.8 J/m²"}}, "failed": {"a work of adhesion's change between two substrates": "an error in a change of 0.68 J/m², against a bar of 0.45 and 0.60 for predicting no change"}}, "known_limit": "The work to part is the strained film's, while the metal's surface energy is the unstrained one. The contact angle, the cap on the work of adhesion and any interface energy therefore mix the two, and may be biased where the strain changes the film's area by over 5%, as it does in this cell. The size of that bias wasn't calculated.", "warnings": ["There is no Hubbard U, and no spin unless the metal is a magnet, so electrons that pass to the oxide's cations are poorly described.", "The film is perfectly ordered, and none of its elements is let gather at a face. Its contact angle is only formal."], "work_of_adhesion_J_per_m2": 1.65, "work_to_part_J_per_m2": 1.65, "work_to_part_before_sides_relax_J_per_m2": 3.33, "work_to_part_by_PET_MAD_J_per_m2": 1.06, "given_back_as_sides_relax_J_per_m2": {"film": 0.51, "ceramic": 1.18}, "contact_angle_degrees": 94, "metal_surface_energy_J_per_m2": 1.78, "ceramic_surface_energy_mean_of_both_faces_J_per_m2": 1.31, "first_layer_above_highest_ceramic_atom_angstrom": 1.91, "first_layer_to_nearest_ceramic_atom": {"N–O": {"least_angstrom": 2.45, "mean_angstrom": 2.77, "film_atoms": 10, "film_atoms_near_the_least": 5, "near_means_within_angstrom": 0.35}, "N–Ta": {"least_angstrom": 2.2, "mean_angstrom": 3.61, "film_atoms": 10, "film_atoms_near_the_least": 1, "near_means_within_angstrom": 0.35}, "N–In": {"least_angstrom": 2.6, "mean_angstrom": 3.57, "film_atoms": 10, "film_atoms_near_the_least": 1, "near_means_within_angstrom": 0.35}, "Ti–O": {"least_angstrom": 1.95, "mean_angstrom": 2.25, "film_atoms": 10, "film_atoms_near_the_least": 8, "near_means_within_angstrom": 0.35}, "Ti–Ta": {"least_angstrom": 3.04, "mean_angstrom": 3.47, "film_atoms": 10, "film_atoms_near_the_least": 3, "near_means_within_angstrom": 0.35}, "Ti–In": {"least_angstrom": 3.01, "mean_angstrom": 3.32, "film_atoms": 10, "film_atoms_near_the_least": 6, "near_means_within_angstrom": 0.35}}, "in_the_top_angstrom_of_a_cell_of_the_bare_face": "5 O, 1 In and 1 Ta", "area_angstrom2": 94.8, "film_principal_strains": [0.0537, 0.0083], "angle_as_laid_between_film_shortest_in_plane_bond_and_face_shortest_repeat_degrees": 17.8, "k_mesh": [4, 2, 1], "electron_barrier_with_HSE06_edges_eV": 1.68, "ceramic_HSE06_gap_on_its_mesh_eV": 5.46, "barrier_range_over_the_middle_atoms_eV": 0.86, "barrier_definition": "The bulk's HSE06 conduction edge, lined up on the electrostatic potential at the slab's middle atoms, less the slab's r²SCAN+rVV10 Fermi level. The range is the span of those atoms' line-ups. That span is between single sites of a thin, relaxed slab, and isn't the mean's error. In 173 test designs the innermost atoms alone moved the mean by at most about 0.25 eV.", "bulk_HSE06_and_r2SCAN_edges_seconds_on_16_CPUs": 35, "crystals": ["InTaO₄ is indexed in P2/c, with a = 4.831 Å, b = 5.777 Å, c = 5.155 Å, β = 91.3°, as DFT relaxed it. It started from the Crystallography Open Database's entry 4329321, which PET-MAD relaxed first."], "structure_relaxed_by_PET_MAD": {"cell_angstrom": [[6.984, 0.0, 0.0], [-0.463, 13.577, 0.0], [0.0, 0.0, 27.389]], "elements": ["O", "O", "O", "O", "O", "O", "Ta", "Ta", "In", "In", "O", "O", "O", "O", "In", "In", "Ta", "Ta", "O", "O", "O", "O", "O", "O", "O", "O", "O", "O", "O", "O", "Ta", "Ta", "In", "In", "O", "O", "O", "O", "In", "In", "Ta", "Ta", "O", "O", "O", "O", "O", "O", "O", "O", "O", "O", "O", "O", "Ta", "Ta", "In", "In", "O", "O", "O", "O", "In", "In", "Ta", "Ta", "O", "O", "O", "O", "O", "O", "Ti", "Ti", "Ti", "Ti", "Ti", "Ti", "Ti", "Ti", "Ti", "Ti", "N", "N", "N", "N", "N", "N", "N", "N", "N", "N", "Ti", "Ti", "Ti", "Ti", "Ti", "Ti", "Ti", "Ti", "Ti", "Ti", "N", "N", "N", "N", "N", "N", "N", "N", "N", "N", "Ti", "Ti", "Ti", "Ti", "Ti", "Ti", "Ti", "Ti", "Ti", "Ti", "N", "N", "N", "N", "N", "N", "N", "N", "N", "N", "Ti", "Ti", "Ti", "Ti", "Ti", "Ti", "Ti", "Ti", "Ti", "Ti", "N", "N", "N", "N", "N", "N", "N", "N", "N", "N"], "positions_angstrom": [[2.484, 6.202, 5.5], [5.744, 12.99, 5.5], [5.184, 6.276, 5.596], [1.46, 13.064, 5.596], [4.299, 1.535, 5.775], [0.575, 8.324, 5.775], [3.943, 5.149, 6.405], [0.22, 11.937, 6.405], [2.311, 1.454, 6.328], [5.572, 8.243, 6.328], [0.225, 1.997, 6.345], [3.486, 8.785, 6.345], [2.502, 3.676, 6.33], [5.763, 10.464, 6.33], [0.495, 4.12, 6.86], [3.756, 10.909, 6.86], [5.697, 0.797, 6.675], [1.973, 7.585, 6.675], [5.365, 4.07, 7.223], [1.641, 10.859, 7.223], [0.668, 6.115, 7.552], [3.928, 12.903, 7.552], [3.471, 6.26, 7.814], [-0.253, 13.048, 7.814], [2.533, 1.274, 8.457], [5.794, 8.063, 8.457], [5.326, 1.378, 8.598], [1.603, 8.167, 8.598], [0.694, 3.434, 8.888], [3.955, 10.223, 8.888], [0.236, 6.75, 9.385], [3.497, 13.539, 9.385], [5.59, 3.337, 9.397], [1.867, 10.125, 9.397], [3.507, 3.83, 9.545], [-0.217, 10.619, 9.545], [5.812, 5.528, 9.686], [2.088, 12.317, 9.686], [3.686, 6.019, 9.924], [0.004, 12.784, 9.863], [2.119, 2.606, 9.803], [5.374, 9.394, 9.843], [1.6, 5.986, 10.485], [4.906, 12.73, 10.341], [0.72, 1.152, 10.626], [3.826, 8.01, 10.783], [3.613, 1.382, 10.676], [-0.333, 8.056, 10.856], [6.015, 3.182, 11.508], [1.991, 10.116, 11.542], [1.84, 3.046, 11.692], [4.87, 10.108, 11.605], [4.216, 5.183, 11.923], [0.06, 12.233, 12.023], [0.324, 1.758, 12.417], [3.286, 8.899, 12.419], [2.046, 5.007, 12.753], [4.891, 12.034, 12.36], [-0.691, 5.962, 13.546], [2.88, 12.744, 12.481], [5.816, 0.605, 12.86], [1.963, 7.781, 13.288], [3.662, 1.193, 12.699], [-0.216, 8.021, 12.965], [5.432, 4.289, 13.002], [1.438, 11.521, 13.109], [1.682, 0.994, 13.526], [4.731, 8.414, 13.605], [4.351, 2.834, 13.687], [0.315, 9.987, 13.604], [7.16, 3.318, 13.658], [3.21, 10.625, 13.634], [10.181, 11.324, 15.575], [7.188, 10.124, 15.563], [11.54, 8.707, 15.59], [8.528, 14.29, 15.55], [12.622, 13.006, 15.668], [9.677, 18.333, 15.691], [7.03, 16.92, 15.641], [11.227, 15.678, 15.642], [8.402, 21.031, 15.624], [12.629, 19.638, 15.606], [9.469, 9.376, 15.716], [6.701, 8.091, 15.57], [10.393, 20.303, 15.635], [8.064, 12.098, 15.139], [12.208, 10.835, 15.576], [9.08, 16.289, 15.66], [6.349, 14.916, 15.639], [10.668, 13.586, 15.506], [7.656, 18.987, 15.667], [11.887, 17.712, 15.588], [12.151, 10.83, 17.681], [9.412, 9.469, 17.718], [6.664, 8.122, 17.692], [10.586, 13.554, 17.654], [7.96, 12.168, 17.662], [11.894, 17.654, 17.702], [9.128, 16.232, 17.71], [6.407, 14.906, 17.7], [10.445, 20.329, 17.707], [7.649, 18.982, 17.722], [10.036, 11.494, 17.647], [7.289, 10.157, 17.652], [11.542, 8.78, 17.674], [8.507, 14.209, 17.631], [12.759, 12.875, 17.644], [9.767, 18.3, 17.685], [7.017, 16.944, 17.692], [11.253, 15.607, 17.668], [8.318, 21.01, 17.669], [12.547, 19.667, 17.674], [10.022, 11.51, 19.777], [7.274, 10.152, 19.777], [11.511, 8.794, 19.777], [8.532, 14.225, 19.777], [12.769, 12.867, 19.777], [9.79, 18.298, 19.777], [7.043, 16.94, 19.777], [11.28, 15.583, 19.777], [8.301, 21.014, 19.777], [12.538, 19.656, 19.777], [9.393, 9.473, 19.777], [6.645, 8.115, 19.777], [10.419, 20.335, 19.777], [7.903, 12.188, 19.777], [12.14, 10.831, 19.777], [9.161, 16.262, 19.777], [6.414, 14.904, 19.777], [10.651, 13.546, 19.777], [7.672, 18.977, 19.777], [11.909, 17.619, 19.777], [12.14, 10.831, 21.889], [9.393, 9.473, 21.889], [6.645, 8.115, 21.889], [10.651, 13.546, 21.889], [7.903, 12.188, 21.889], [11.909, 17.619, 21.889], [9.161, 16.262, 21.889], [6.414, 14.904, 21.889], [10.419, 20.335, 21.889], [7.672, 18.977, 21.889], [10.022, 11.51, 21.889], [7.274, 10.152, 21.889], [11.511, 8.794, 21.889], [8.532, 14.225, 21.889], [12.769, 12.867, 21.889], [9.79, 18.298, 21.889], [7.043, 16.94, 21.889], [11.28, 15.583, 21.889], [8.301, 21.014, 21.889], [12.538, 19.656, 21.889]]}, "structure_relaxed_by_DFT": {"cell_angstrom": [[6.984, 0.0, 0.0], [-0.463, 13.577, 0.0], [0.0, 0.0, 27.389]], "elements": ["O", "O", "O", "O", "O", "O", "Ta", "Ta", "In", "In", "O", "O", "O", "O", "In", "In", "Ta", "Ta", "O", "O", "O", "O", "O", "O", "O", "O", "O", "O", "O", "O", "Ta", "Ta", "In", "In", "O", "O", "O", "O", "In", "In", "Ta", "Ta", "O", "O", "O", "O", "O", "O", "O", "O", "O", "O", "O", "O", "Ta", "Ta", "In", "In", "O", "O", "O", "O", "In", "In", "Ta", "Ta", "O", "O", "O", "O", "O", "O", "Ti", "Ti", "Ti", "Ti", "Ti", "Ti", "Ti", "Ti", "Ti", "Ti", "N", "N", "N", "N", "N", "N", "N", "N", "N", "N", "Ti", "Ti", "Ti", "Ti", "Ti", "Ti", "Ti", "Ti", "Ti", "Ti", "N", "N", "N", "N", "N", "N", "N", "N", "N", "N", "Ti", "Ti", "Ti", "Ti", "Ti", "Ti", "Ti", "Ti", "Ti", "Ti", "N", "N", "N", "N", "N", "N", "N", "N", "N", "N", "Ti", "Ti", "Ti", "Ti", "Ti", "Ti", "Ti", "Ti", "Ti", "Ti", "N", "N", "N", "N", "N", "N", "N", "N", "N", "N"], "positions_angstrom": [[2.484, 6.202, 5.5], [5.744, 12.99, 5.5], [5.184, 6.276, 5.596], [1.46, 13.064, 5.596], [4.299, 1.535, 5.775], [0.575, 8.324, 5.775], [3.943, 5.149, 6.405], [0.22, 11.937, 6.405], [2.311, 1.454, 6.328], [5.572, 8.243, 6.328], [0.225, 1.997, 6.345], [3.486, 8.785, 6.345], [2.502, 3.676, 6.33], [5.763, 10.464, 6.33], [0.495, 4.12, 6.86], [3.756, 10.909, 6.86], [5.697, 0.797, 6.675], [1.973, 7.585, 6.675], [5.365, 4.07, 7.223], [1.641, 10.859, 7.223], [0.668, 6.115, 7.552], [3.928, 12.903, 7.552], [3.471, 6.26, 7.814], [-0.253, 13.048, 7.814], [2.533, 1.274, 8.457], [5.794, 8.063, 8.457], [5.326, 1.378, 8.598], [1.603, 8.167, 8.598], [0.694, 3.434, 8.888], [3.955, 10.223, 8.888], [0.236, 6.75, 9.385], [3.497, 13.539, 9.385], [5.59, 3.337, 9.397], [1.867, 10.125, 9.397], [3.507, 3.83, 9.545], [-0.217, 10.619, 9.545], [5.812, 5.528, 9.686], [2.088, 12.317, 9.686], [3.692, 6.003, 9.952], [-0.046, 12.783, 9.9], [2.114, 2.607, 9.819], [5.363, 9.41, 9.877], [1.59, 5.989, 10.484], [4.858, 12.751, 10.405], [0.733, 1.18, 10.587], [3.814, 7.992, 10.733], [3.581, 1.382, 10.682], [-0.339, 8.045, 10.841], [6.017, 3.224, 11.49], [1.94, 10.048, 11.529], [1.815, 3.127, 11.666], [4.819, 10.095, 11.597], [4.189, 5.202, 11.932], [0.141, 12.252, 11.951], [0.369, 1.777, 12.397], [3.27, 8.853, 12.396], [2.062, 5.03, 12.79], [5.009, 11.948, 12.709], [-0.685, 5.931, 13.531], [2.868, 12.658, 12.52], [5.837, 0.762, 12.812], [1.943, 7.729, 13.296], [3.712, 1.094, 12.698], [-0.234, 7.993, 12.963], [5.398, 4.258, 12.992], [1.438, 11.475, 13.051], [1.715, 0.993, 13.502], [4.704, 8.339, 13.58], [4.278, 2.837, 13.648], [0.234, 9.958, 13.585], [7.145, 3.314, 13.647], [3.106, 10.459, 13.64], [10.167, 11.232, 15.525], [7.1, 10.103, 15.523], [11.532, 8.63, 15.566], [8.578, 14.211, 15.512], [12.577, 12.957, 15.486], [9.617, 18.296, 15.636], [7.028, 16.821, 15.598], [11.207, 15.646, 15.596], [8.395, 21.014, 15.563], [12.696, 19.554, 15.572], [9.473, 9.307, 15.713], [6.683, 8.034, 15.558], [10.343, 20.247, 15.633], [8.06, 12.022, 15.155], [12.173, 10.705, 15.607], [9.069, 16.233, 15.652], [6.324, 14.858, 15.617], [10.628, 13.57, 15.472], [7.644, 18.926, 15.645], [11.899, 17.661, 15.561], [12.126, 10.802, 17.652], [9.398, 9.398, 17.686], [6.659, 8.058, 17.658], [10.613, 13.495, 17.61], [7.927, 12.106, 17.569], [11.878, 17.599, 17.658], [9.116, 16.188, 17.673], [6.393, 14.822, 17.664], [10.403, 20.265, 17.675], [7.657, 18.915, 17.692], [10.019, 11.439, 17.587], [7.267, 10.093, 17.602], [11.529, 8.711, 17.631], [8.505, 14.148, 17.579], [12.749, 12.81, 17.57], [9.763, 18.238, 17.639], [7.009, 16.876, 17.635], [11.24, 15.546, 17.612], [8.299, 20.948, 17.616], [12.536, 19.604, 17.63], [10.005, 11.447, 19.726], [7.257, 10.089, 19.726], [11.494, 8.732, 19.726], [8.515, 14.162, 19.726], [12.752, 12.805, 19.726], [9.773, 18.235, 19.726], [7.026, 16.878, 19.726], [11.263, 15.52, 19.726], [8.284, 20.951, 19.726], [12.521, 19.593, 19.726], [9.376, 9.41, 19.726], [6.628, 8.053, 19.726], [10.402, 20.272, 19.726], [7.886, 12.126, 19.726], [12.123, 10.768, 19.726], [9.144, 16.199, 19.726], [6.397, 14.841, 19.726], [10.634, 13.484, 19.726], [7.655, 18.914, 19.726], [11.892, 17.557, 19.726], [12.123, 10.768, 21.839], [9.376, 9.41, 21.839], [6.628, 8.053, 21.839], [10.634, 13.484, 21.839], [7.886, 12.126, 21.839], [11.892, 17.557, 21.839], [9.144, 16.199, 21.839], [6.397, 14.841, 21.839], [10.402, 20.272, 21.839], [7.655, 18.914, 21.839], [10.005, 11.447, 21.839], [7.257, 10.089, 21.839], [11.494, 8.732, 21.839], [8.515, 14.162, 21.839], [12.752, 12.805, 21.839], [9.773, 18.235, 21.839], [7.026, 16.878, 21.839], [11.263, 15.52, 21.839], [8.284, 20.951, 21.839], [12.521, 19.593, 21.839]]}, "run_times": ["search of a film's placings with PET-MAD (152 atoms): 275 s on 16 vCPUs (AMD EPYC).", "r²SCAN+rVV10 relaxation of a slab, 5 runs (72 to 152 atoms): 27 to 930 s each on 16 vCPUs (AMD EPYC, Intel Xeon).", "r²SCAN+rVV10 levels of a slab (152 atoms): 116 s on 16 vCPUs (AMD EPYC)."]}